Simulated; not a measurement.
{"formula": "V2Br3Cl3", "space_group": "P1", "property": "effective masses", "method": {"name": "r²SCAN+U+rVV10 without spin–orbit coupling or phonons, as the bare bands' conductivity masses, averaged over each edge's carriers at 300 K", "program": "The DFT code and BoltzTraP2 26.3.1"}, "notes": ["A carrier's mass is the harmonic mean over directions.", "The distance to the next band is the least at one k-point, among the states within 0.1 eV of the edge.", "The moments are held in their order, which a real crystal may have lost at 300 K. Another order, even of nearly the same energy, can halve or double a heavy mass.", "Values are capped at 50 mₑ. A heavier mass is only rough, and the interpolation's noise can make it far too light.", "These masses can depend strongly on the U, and with the same U two codes differed by a quarter in one of our tests. Real carriers in such a crystal may hop as small polarons, which are left out.", "The remaining notes are on the crystal's structure and ground state.", "In our tests on five chlorides and bromides, the gap in r²SCAN with a U was up to 1.5 eV too narrow.", "r²SCAN+U+rVV10 can choose the wrong magnetic order, or give one to a crystal that really has none.", "With a U, an order of the d orbitals can distort a crystal far more than it really does."], "caution": "Some of these results are doubtful; see the notes after them.", "structure": {"cell": {"a": 6.045, "b": 6.238, "c": 6.357, "alpha": 118.8, "beta": 90.72, "gamma": 90.28}, "sites": [["V", "1a", 0, 0, 0], ["V", "1a", 0.4966, 0.0002, 0.0004], ["Br", "1a", 0.2444, 0.3235, 0.3154], ["Br", "1a", 0.7431, 0.9863, 0.3118], ["Br", "1a", 0.7522, 0.6783, 0.6873], ["Cl", "1a", 0.2468, 0.7055, 0.0035], ["Cl", "1a", 0.254, 0.0124, 0.7125], ["Cl", "1a", 0.7492, 0.2916, 0.9947]], "relaxed_in": "r²SCAN+U+rVV10 (U = 1 eV on V)", "starting_structure": "a calculated one from the Open Quantum Materials Database"}, "values": {"electron_mass_mₑ": "over 50", "electron_masses_by_direction_mₑ": {"at 17° from b": 40, "at 12° from [111]": "over 50", "at 21° from [10−1]": "over 50"}, "electron_density_of_states_mass_mₑ": 27, "effective_density_of_conduction_states_at_300_K_per_cm3": 3.5e+21, "distance_to_the_next_conduction_band_of_its_spin_eV": 0.0, "hole_mass_mₑ": 5.6, "hole_masses_by_direction_mₑ": {"along a": 2.1, "at 9° from b": 23, "at 9° from the normal to the ab plane": 36}, "hole_density_of_states_mass_mₑ": 10, "effective_density_of_valence_states_at_300_K_per_cm3": 8.1e+20, "distance_to_the_next_valence_band_of_its_spin_eV": 0.01}, "ground_state": {"method": "r²SCAN+U+rVV10", "program": "dft", "energy_above_hull_meV_per_atom": 37, "magnetic_order": "antiferromagnetic"}, "notes_on_the_results": {"notes": ["Electrons: 40.2 mₑ at 17° from b, 55 at 12° from [111] and 160 at 21° from [10−1], with a harmonic mean of 61. Their density-of-states mass, with all bands and valleys, is 26.9 mₑ. At the edge's own wavevector, the next band of its spin lies 0.01 eV higher. Among the states within 0.1 eV of the edge, that vertical distance falls to zero.", "The gap of these bands, 1.49 eV, is well under HSE06's, 2.79, but HSE06 can overstate the gaps of such compounds, so either may be the nearer.", "The magnetic cell is twice as large as the crystal's primitive cell. That folds the bands, so the next band can be the same one, brought from another wavevector.", "The remaining notes are on the crystal's structure and ground state.", "The crystal's relaxation began in space group Pm with 8 atoms in the primitive cell, and didn't keep that symmetry."], "on_the_method": {"known_error": "We have no test on magnets or on bands as narrow as its electrons' and holes', whose masses depend strongly on the functional and the U, and whose real carriers often hop as small polarons."}}, "run_times": {"this_property": ["r²SCAN+U+rVV10 single point with band energies, 6 runs (16 atoms, 108 k-points, spin-polarised): from 32 s (bands at 2 k-points) to 2.5 min (bands at 290 k-points) on 16 vCPUs (Intel Xeon), summing to 8.4 min.", "BoltzTraP2, band interpolation and Boltzmann transport (16 atoms, 16 bands, 454 irreducible k-points): 7 s on 4 vCPUs (AMD EPYC).", "Together these used 2.3 vCPU-hours."]}}